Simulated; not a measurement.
{"material": "amorphous Zr₀.₆Si₀.₄O₂ on GaN", "family": "amorphous insulators on GaN and silicon carbide", "design": {"channel": "GaN", "host": "Zr", "guest": "Si", "share": 0.4, "nitrogen": 0}, "what": "one cell of amorphous Zr₀.₆Si₀.₄O₂", "formula": "Zr21O70Si14", "method": "Quenched from the melt with the learned potential PET-MAD, which also gave the vibrations, and relaxed with its cell in r²SCAN (our DFT code). The gap with vibrations is from one snapshot, so its difference from the gap at rest is noisy. A gap is at Γ. It passes over one filled level for every 20 anions, and up to as many empty ones that are spread over fewer than ten atoms. The optical permittivity is from r²SCAN in VASP.", "check_against_measurements": {"summary": "Barriers for holes were compared with 18 photoemission values from three groups, mostly of simple oxides on GaN. A change of insulator within one group's values was 0.63 eV off, against 1.03 eV for predicting no change, but among the metal oxides alone it was hardly better than predicting no change. Barriers for electrons failed the same check (1.6 eV off, no better than no change), and oxynitrides, the interface's own dipole and the other properties are unchecked.", "properties": {"barrier for holes": {"bar": "missed, with an error in a change of 0.63 eV, where 0.5 was allowed and predicting no change gives 1.03", "least_change_taken_as_resolved": "0.65 eV"}}, "failed": {"barrier for electrons": "an error in a change of 1.63 eV, against a bar of 0.50 and 1.60 for predicting no change"}}, "caveats": ["The hybrid's gaps of these glasses can miss those of real films by about 2 eV either way. Silica's is 9.9 eV against a measured 8.9 (Afanas'ev and Stesmans, 2000), and MgO's barriers on GaN are 2.3 eV for holes and 0.1 for electrons, against a measured 1.2 and 2.8 (Supardan and colleagues, 2019)."], "caution": "Some of these results are doubtful; see the notes after them.", "quench_ps": 13.8, "partly_crystallised": false, "density_g_cm3": 3.831, "optical_permittivity_zz": 3.272, "gap_ev": {"r2scan": 4.555, "hse06": 5.686, "dielectric_dependent_pbe0": 7.008, "dielectric_dependent_pbe0_with_vibrations": 6.639}, "cations": {"Si": {"anions_around": 4.0, "median_bond_angstrom": 1.623}, "Zr": {"anions_around": 6.048, "median_bond_angstrom": 2.119}}, "largest_force_left_ev_angstrom": 0.045, "structure_from_learned_potential": {"lattice_angstrom": [[11.578, 0.0, 0.0], [0.0, 11.578, 0.0], [0.0, 0.0, 11.578]], "sites_fractional": [["O", 0.4097, 0.704, 0.164], ["Si", 0.3472, 0.6363, 0.2685], ["Zr", 0.9092, 0.8832, 0.8332], ["O", 0.888, 0.3782, 0.0048], ["Si", 0.6577, 0.8897, 0.4687], ["O", 0.8416, 0.5925, 0.9462], ["O", 0.8945, 0.6611, 0.3862], ["Si", 0.6091, 0.1861, 0.2971], ["O", 0.4394, 0.339, 0.8896], ["O", 0.6279, 0.5372, 0.6158], ["Zr", 0.3674, 0.8012, 0.5152], ["O", 0.251, 0.441, 0.826], ["O", 0.8087, 0.9681, 0.7253], ["Zr", 0.7675, 0.6131, 0.5231], ["O", 0.4498, 0.9965, 0.8863], ["O", 0.446, 0.6909, 0.6208], ["O", 0.6491, 0.8906, 0.3258], ["O", 0.0179, 0.6936, 0.1343], ["O", 0.797, 0.2159, 0.6036], ["Zr", 0.2189, 0.0115, 0.1066], ["O", 0.2969, 0.2807, 0.3773], ["O", 0.8795, 0.1671, 0.1069], ["Zr", 0.5891, 0.1331, 0.5686], ["O", 0.0529, 0.4549, 0.7129], ["O", 0.3868, 0.0212, 0.1395], ["O", 0.36, 0.7958, 0.8934], ["O", 0.1878, 0.7981, 0.5161], ["Zr", 0.1479, 0.9571, 0.4134], ["O", 0.7155, 0.7775, 0.5221], ["O", 0.7446, 0.1908, 0.3306], ["O", 0.0558, 0.5314, 0.9093], ["Zr", 0.4327, 0.382, 0.3807], ["Zr", 0.0268, 0.2798, 0.0749], ["Zr", 0.7391, 0.871, 0.1533], ["O", 0.4291, 0.4819, 0.5209], ["O", 0.1293, 0.1425, 0.0307], ["O", 0.7628, 0.7098, 0.1979], ["O", 0.5989, 0.2457, 0.7433], ["Zr", 0.4828, 0.9612, 0.2923], ["O", 0.4548, 0.504, 0.7461], ["Zr", 0.1369, 0.2249, 0.3861], ["O", 0.7239, 0.0177, 0.0203], ["O", 0.7951, 0.7244, 0.7882], ["O", 0.4294, 0.11, 0.6157], ["O", 0.8598, 0.9661, 0.2308], ["O", 0.5328, 0.1097, 0.3947], ["Zr", 0.1011, 0.1123, 0.8396], ["Si", 0.2999, 0.0711, 0.6474], ["O", 0.5174, 0.9014, 0.4917], ["O", 0.3275, 0.9242, 0.3716], ["Zr", 0.9647, 0.5422, 0.0758], ["Si", 0.7552, 0.7018, 0.9225], ["O", 0.24, 0.1477, 0.7459], ["O", 0.0265, 0.245, 0.2524], ["Zr", 0.4579, 0.706, 0.0013], ["Zr", 0.9558, 0.3357, 0.6213], ["O", 0.807, 0.2024, 0.8965], ["Si", 0.3355, 0.9251, 0.8475], ["O", 0.5851, 0.2965, 0.5174], ["O", 0.8103, 0.8157, 0.9868], ["Zr", 0.539, 0.0371, 0.028], ["Zr", 0.0165, 0.745, 0.4888], ["O", 0.6216, 0.687, 0.9498], ["O", 0.5506, 0.3081, 0.277], ["O", 0.0809, 0.2985, 0.8873], ["Zr", 0.9452, 0.6089, 0.7851], ["Si", 0.384, 0.4623, 0.8579], ["O", 0.8367, 0.3949, 0.7726], ["O", 0.0305, 0.9813, 0.7413], ["Si", 0.5671, 0.2864, 0.8766], ["O", 0.5635, 0.8774, 0.1155], ["O", 0.9767, 0.9009, 0.5228], ["Zr", 0.8926, 0.1218, 0.2848], ["Si", 0.1151, 0.4258, 0.8379], ["O", 0.3169, 0.9368, 0.7033], ["Si", 0.8021, 0.3441, 0.9001], ["Si", 0.4842, 0.5579, 0.622], ["Si", 0.1188, 0.7521, 0.207], ["O", 0.1659, 0.0596, 0.272], ["O", 0.8265, 0.4419, 0.5545], ["O", 0.3792, 0.5017, 0.2737], ["O", 0.1802, 0.8501, 0.1297], ["Si", 0.805, 0.609, 0.2842], ["O", 0.0612, 0.3319, 0.4897], ["O", 0.9999, 0.1849, 0.6951], ["Zr", 0.693, 0.3632, 0.6379], ["O", 0.9317, 0.6474, 0.6075], ["O", 0.5743, 0.1909, 0.9737], ["O", 0.7149, 0.0093, 0.5188], ["O", 0.2228, 0.9811, 0.9142], ["Si", 0.8315, 0.1015, 0.9915], ["O", 0.6666, 0.3834, 0.9078], ["O", 0.3986, 0.5544, 0.96], ["O", 0.8647, 0.5083, 0.2122], ["O", 0.9402, 0.0275, 0.9401], ["O", 0.088, 0.4286, 0.1136], ["O", 0.3895, 0.6963, 0.3881], ["O", 0.0004, 0.0963, 0.4295], ["Zr", 0.9064, 0.0504, 0.6166], ["O", 0.7028, 0.5677, 0.3711], ["O", 0.5872, 0.09, 0.1974], ["O", 0.2079, 0.6547, 0.2548], ["O", 0.0696, 0.8175, 0.3233], ["O", 0.0216, 0.751, 0.8139], ["O", 0.2162, 0.0704, 0.5323]]}, "structure_after_r2scan": {"lattice_angstrom": [[10.527, 0.011, -0.132], [0.011, 12.382, -0.028], [-0.132, -0.028, 11.404]], "sites_fractional": [["O", 0.4289, 0.6983, 0.1701], ["Si", 0.3651, 0.6417, 0.2815], ["Zr", 0.9243, 0.8894, 0.8353], ["O", 0.8938, 0.3682, 0.0001], ["Si", 0.6778, 0.8786, 0.4666], ["O", 0.8463, 0.6014, 0.9313], ["O", 0.9035, 0.6315, 0.3768], ["Si", 0.5976, 0.1796, 0.2788], ["O", 0.4542, 0.3911, 0.9487], ["O", 0.6275, 0.6338, 0.6278], ["Zr", 0.3713, 0.7964, 0.5267], ["O", 0.2709, 0.4494, 0.7961], ["O", 0.8095, 0.9647, 0.7269], ["Zr", 0.7676, 0.5994, 0.5207], ["O", 0.4742, 0.9628, 0.8621], ["O", 0.3775, 0.6727, 0.6435], ["O", 0.6342, 0.8876, 0.3246], ["O", 0.0143, 0.6758, 0.1307], ["O", 0.7867, 0.1927, 0.6041], ["Zr", 0.1766, 0.9952, 0.0849], ["O", 0.3009, 0.3088, 0.4115], ["O", 0.8886, 0.163, 0.1117], ["Zr", 0.6237, 0.1318, 0.5283], ["O", 0.0278, 0.447, 0.7194], ["O", 0.3618, 0.0115, 0.1242], ["O", 0.3292, 0.8004, 0.8797], ["O", 0.1788, 0.8033, 0.506], ["Zr", 0.1403, 0.9583, 0.4114], ["O", 0.7804, 0.7821, 0.4868], ["O", 0.7389, 0.178, 0.3416], ["O", 0.0785, 0.5358, 0.9071], ["Zr", 0.4539, 0.3912, 0.3873], ["Zr", 0.0462, 0.2828, 0.0833], ["Zr", 0.7379, 0.859, 0.1539], ["O", 0.4813, 0.4808, 0.5517], ["O", 0.1418, 0.1519, 0.0234], ["O", 0.7487, 0.711, 0.2073], ["O", 0.5355, 0.2806, 0.769], ["Zr", 0.4693, 0.9639, 0.2682], ["O", 0.5031, 0.5103, 0.7644], ["Zr", 0.1344, 0.2373, 0.4235], ["O", 0.7237, 0.0282, 0.9908], ["O", 0.8109, 0.742, 0.7856], ["O", 0.4749, 0.0892, 0.615], ["O", 0.8508, 0.9684, 0.2251], ["O", 0.5138, 0.1036, 0.3722], ["Zr", 0.1243, 0.1372, 0.8328], ["Si", 0.3268, 0.0691, 0.635], ["O", 0.5461, 0.8657, 0.5338], ["O", 0.3311, 0.919, 0.3738], ["Zr", 0.968, 0.5316, 0.069], ["Si", 0.7601, 0.7111, 0.9157], ["O", 0.275, 0.1482, 0.7359], ["O", 0.0498, 0.2389, 0.2631], ["Zr", 0.4422, 0.73, 0.0013], ["Zr", 0.9202, 0.3291, 0.6327], ["O", 0.8748, 0.1805, 0.8943], ["Si", 0.3324, 0.9205, 0.8295], ["O", 0.5707, 0.2933, 0.515], ["O", 0.817, 0.8152, 0.9903], ["Zr", 0.5302, 0.0387, 0.0052], ["Zr", 0.9888, 0.7593, 0.4767], ["O", 0.6126, 0.6998, 0.9382], ["O", 0.5386, 0.2973, 0.2663], ["O", 0.111, 0.3118, 0.891], ["Zr", 0.9712, 0.6327, 0.7821], ["Si", 0.3975, 0.4871, 0.8689], ["O", 0.7837, 0.3547, 0.7812], ["O", 0.0407, 0.0042, 0.7506], ["Si", 0.523, 0.2802, 0.9107], ["O", 0.552, 0.885, 0.1025], ["O", 0.986, 0.9187, 0.5203], ["Zr", 0.906, 0.1096, 0.2839], ["Si", 0.1246, 0.4299, 0.8322], ["O", 0.3145, 0.9403, 0.6839], ["Si", 0.8029, 0.3013, 0.9091], ["Si", 0.4873, 0.5855, 0.6416], ["Si", 0.1137, 0.7482, 0.2052], ["O", 0.1089, 0.0268, 0.2513], ["O", 0.7758, 0.4428, 0.5795], ["O", 0.3919, 0.514, 0.2942], ["O", 0.1768, 0.8357, 0.1185], ["Si", 0.791, 0.6023, 0.2767], ["O", 0.023, 0.3407, 0.4917], ["O", 0.0178, 0.1967, 0.6859], ["Zr", 0.6131, 0.3798, 0.6578], ["O", 0.9448, 0.6437, 0.6032], ["O", 0.4512, 0.1779, 0.9601], ["O", 0.7397, 0.9981, 0.499], ["O", 0.2277, 0.9919, 0.9013], ["Si", 0.8585, 0.0875, 0.9972], ["O", 0.6675, 0.2786, 0.9676], ["O", 0.3756, 0.5899, 0.9487], ["O", 0.8339, 0.5109, 0.187], ["O", 0.9702, 0.9978, 0.9783], ["O", 0.1009, 0.4269, 0.1219], ["O", 0.4176, 0.6993, 0.4012], ["O", 0.0017, 0.105, 0.4428], ["Zr", 0.9146, 0.0516, 0.6182], ["O", 0.6821, 0.562, 0.3671], ["O", 0.5882, 0.0935, 0.1737], ["O", 0.2135, 0.6662, 0.2688], ["O", 0.047, 0.816, 0.3128], ["O", 0.0523, 0.7685, 0.8063], ["O", 0.2352, 0.082, 0.5165]]}, "notes_on_the_results": {"known_limit": "Against 12 measured cases on GaN and SiC, ten of this method's conduction edges were within about 0.8 eV, as often high as low. MgO's was about 3 eV too low, and that of an oxide of Al and Ti 1.5 eV too high. So a change in the barrier for electrons between insulators was no better than predicting none. "}, "run_times": ["r²SCAN and HSE06 on the channel's crystal in our DFT code (4 atoms): 11 s on 16 vCPUs (Intel Xeon).", "melt, quench and vibrations of the glass with PET-MAD, 6 runs (105 atoms): 1,181 to 1,304 s each on 4 vCPUs (Intel Xeon).", "r²SCAN relaxation of the glass in our DFT code, 6 runs (105 atoms): 92 to 478 s each on 16 vCPUs (AMD EPYC, Intel Xeon).", "levels of the glass in our DFT code, once with HSE06 and twice with dielectric-dependent PBE0, 6 runs (105 atoms): 206 to 408 s each on 16 vCPUs (AMD EPYC, Intel Xeon).", "melt and quench of the insulator on the channel with PET-MAD, 10 runs (288 atoms): 1,072 to 1,802 s each on 16 vCPUs (AMD EPYC).", "r²SCAN relaxation of the stack in our DFT code, 10 runs (378 atoms): 328 to 845 s each on 16 vCPUs (AMD EPYC, Intel Xeon)."]}